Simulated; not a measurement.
{"material": "amorphous SiO₂/largely crystalline HfO₂ with an oxide layer of 50% Be and 50% P", "family": "dipole layers between amorphous silica and largely crystalline hafnia", "design": {"dopant": "Be", "codopant": "P", "share": 50}, "added_cations_1e14_per_cm2": {"Be": 3.63, "P": 3.63}, "method": "Learned potentials made this structure. NEP89 quenched the two films, and PET-MAD relaxed them, and then, with every mass set to 25 u, melted the middle of the stack at 5000 K, held it at 3200 K for 4.5 ps, cooled it to 1400 K in 9 ps and then to 100 K, and relaxed it. r²SCAN at 500 eV (PAW, Γ point, dipole correction) then relaxed it for up to 12 steps, towards 0.12 eV/Å. Atoms tagged 0 stayed where the potentials put them, and those tagged 2 moved as one body. The undoped stacks' and crystalline oxides' values were calculated beforehand in the DFT code, with the same PAW files. A threshold shift is the vacuum step of a blank, which is the same stack with a layer of HfO₂, less this stack's. In trials with P alone, no chain of bonds joined the silica to the hafnia in 3 of 16 cells. The shift of such a cell is that of two separate faces with the oxide between them, and not of a bonded gate stack.", "check_against_measurements": "This method missed its check: for six elements, differences between mean shifts were 0.32 V off, where 0.25 was allowed and predicting no change gives 0.44. That supports a large change's direction, and not its size. The other quantities are unchecked. No measured shift was compared for Be. No measured shift was compared for P.", "limits": "There is no silicon channel, gate metal or fixed charge, and the layer was put at the interface by hand. The potentials have no explicit long-range electrostatics. PET-MAD's energies favour large dipoles more than r²SCAN's do, so it probably exaggerates differences between layers. The slab's free faces can set its gap. The melt's height is fixed by an assumed volume for each oxide, which the added thickness mostly repeats.", "note": "This is one small glass. Its step scatters from glass to glass by 0.6 to 1.2 V, depending on the layer, so only the mean of many is a prediction. A state's shares are as the DFT code divides it among the atoms, and another division would give other shares.", "zero_of_the_shifts": "The blank only adds HfO₂ to HfO₂, which should shift nothing, yet its vacuum step lies 0.26 ± 0.05 V from that of the stack with no layer, for an unknown cause. So the zero of these shifts is unsure by about that much, and those from the blank were mostly more negative than the measured ones. This layer's mean shift is negative from the blank and positive from the stack with no layer, so the calculation doesn't show which way it moves a threshold.", "threshold_shift_of_all_cells_V": {"mean": -0.254, "standard_error": 0.106, "cells": 126, "mean_from_the_stack_with_no_layer": 0.026}, "r2SCAN": {"vacuum_step_hafnia_less_silica_eV": -0.987, "slab_gap_eV": 4.129, "highest_filled_state_shares": {"O": 0.95, "Si": 0.0, "Hf": 0.05, "Be": 0.0, "P": 0.0}, "lowest_empty_state_shares": {"O": 0.38, "Si": 0.0, "Hf": 0.61, "Be": 0.0, "P": 0.01}, "threshold_shift_V": -0.621, "largest_force_left_eV_per_angstrom": 0.038, "dopants": {"Be": {"effective_coordination_number": 2.95, "oxygen_bond_angstrom": 1.548, "share_of_its_oxygens_on_Si": 0.36, "share_of_its_oxygens_on_Hf": 0.36}, "P": {"effective_coordination_number": 3.96, "oxygen_bond_angstrom": 1.534, "share_of_its_oxygens_on_Si": 0.19, "share_of_its_oxygens_on_Hf": 0.56}}, "Si_O_Si_bridges": 45, "oxygens_on_one_Si": 7, "O_O_bonds": 0}, "structure_from_the_learned_potentials": {"cell_angstrom": [10.5, 10.5, 29.0], "elements": "O O O Si O Si O Si O O O Si Si O Si O Si O O Si O O O Si Si O O O Si Si O Si O Si O Si O Si O Si O O Si O Si O O O O Si O O O O O O O O O O Si O Si O Si O O O O O Si O Hf Hf O Hf O O O O O O Hf O Hf Hf O Hf O Hf O O O O O Hf Hf Hf O O Hf O Hf O O O O Hf Hf O O O Hf O O O Hf O O Hf O O O Hf O O O O O O Hf O Hf O O O Hf O O Hf O O Hf O Be O Be P P O P O O Be O O O O O O P O O O Be O", "tags": "1110100110100011111010010000001110010101011001001011010100111100100011102221121221221211112211121112121211212121221211222122212121112122121212211111111111111111111111", "positions_angstrom": [[2.41, 5.815, 9.999], [4.224, 2.038, 11.952], [4.564, 0.388, 10.012], [3.048, 6.274, 8.592], [5.794, 5.983, 10.08], [3.704, 4.766, 6.126], [3.866, 1.414, 7.637], [4.723, 0.479, 11.757], [0.73, 8.91, 12.14], [5.513, 8.206, 5.512], [6.51, 4.499, 12.151], [8.765, 9.824, 6.444], [5.03, 0.634, 8.454], [2.208, 0.648, 5.688], [2.261, 8.913, 11.52], [6.262, 10.31, 11.75], [5.663, 7.291, 9.148], [8.463, 8.654, 11.699], [8.488, 1.593, 9.989], [8.962, 6.721, 6.636], [5.865, 6.594, 15.343], [8.94, 5.704, 7.915], [10.147, 10.12, 5.6], [2.578, 5.926, 11.619], [7.987, 1.631, 8.431], [7.657, 6.452, 5.665], [0.04, 3.918, 9.072], [5.44, 9.821, 7.562], [5.764, 9.775, 5.955], [8.961, 4.293, 8.712], [3.28, 10.016, 12.232], [6.846, 8.811, 11.594], [0.894, 1.347, 9.311], [3.611, 1.467, 6.036], [2.461, 5.691, 5.523], [6.557, 7.775, 14.464], [8.666, 0.412, 7.634], [9.095, 1.825, 11.467], [1.766, 6.825, 7.77], [0.934, 10.232, 9.225], [6.324, 6.992, 7.709], [7.875, 4.365, 9.943], [3.829, 3.341, 11.08], [6.371, 1.542, 8.504], [6.106, 6.777, 6.104], [9.532, 0.442, 12.158], [8.414, 3.063, 7.782], [5.112, 5.533, 5.7], [2.132, 9.468, 10.014], [1.471, 6.856, 6.161], [6.36, 8.389, 10.097], [10.08, 9.641, 9.903], [4.819, 0.511, 5.36], [1.31, 5.763, 12.569], [8.879, 8.308, 7.04], [5.166, 3.536, 10.127], [3.632, 4.993, 7.747], [3.628, 3.132, 5.714], [3.034, 7.517, 11.774], [10.431, 2.736, 11.353], [9.828, 9.492, 11.499], [6.303, 7.901, 12.864], [1.202, 9.896, 6.106], [1.726, 8.403, 5.627], [6.358, 4.563, 10.499], [1.096, 9.805, 7.711], [4.09, 7.516, 8.79], [7.354, 10.024, 5.628], [7.926, 2.47, 12.438], [2.406, 3.132, 10.312], [0.852, 2.82, 10.001], [10.402, 6.494, 5.894], [4.193, 9.428, 23.206], [9.45, 9.423, 23.218], [5.34, 0.675, 23.64], [3.354, 9.591, 19.59], [7.029, 4.093, 20.018], [0.414, 2.423, 21.822], [2.616, 5.976, 14.877], [5.665, 5.927, 21.821], [5.336, 4.178, 23.636], [3.551, 6.327, 17.223], [4.189, 5.925, 23.206], [8.196, 2.423, 21.635], [8.178, 2.076, 15.905], [1.531, 0.675, 22.104], [7.332, 0.704, 14.905], [6.265, 4.748, 16.302], [1.843, 2.412, 18.132], [7.798, 5.9, 19.444], [0.416, 9.425, 21.823], [8.191, 5.927, 21.635], [4.337, 7.762, 19.18], [7.035, 3.132, 17.285], [4.128, 4.313, 19.19], [1.526, 7.674, 22.1], [8.085, 2.508, 19.242], [3.254, 2.555, 19.538], [6.879, 7.67, 20.104], [2.9, 0.68, 23.579], [0.33, 7.795, 18.404], [0.093, 7.67, 23.633], [3.133, 6.032, 19.39], [5.335, 7.676, 23.637], [8.991, 1.314, 17.543], [7.386, 0.699, 19.871], [8.154, 0.676, 23.597], [5.35, 7.879, 17.281], [4.19, 2.425, 23.208], [1.715, 0.456, 19.91], [2.939, 5.922, 21.617], [10.081, 2.492, 19.395], [1.527, 4.173, 22.101], [2.944, 9.436, 21.618], [1.243, 6.01, 18.571], [5.671, 9.428, 21.827], [0.606, 4.106, 18.375], [6.413, 6.086, 17.841], [2.896, 4.176, 23.574], [9.448, 2.421, 23.218], [0.411, 5.922, 21.818], [9.215, 7.377, 19.45], [8.15, 7.676, 23.592], [6.781, 4.176, 22.117], [0.093, 4.172, 23.636], [1.495, 8.242, 16.708], [2.943, 2.423, 21.618], [6.773, 9.001, 17.899], [2.897, 7.677, 23.569], [4.284, 0.821, 19.48], [8.012, 9.25, 19.444], [9.169, 4.7, 18.536], [9.445, 5.921, 23.217], [4.882, 0.35, 13.661], [8.15, 4.174, 23.591], [8.2, 9.433, 21.636], [0.395, 0.919, 18.369], [0.097, 0.672, 23.638], [1.814, 8.024, 19.859], [6.785, 0.676, 22.121], [9.667, 3.121, 15.214], [5.67, 2.425, 21.828], [6.78, 7.676, 22.118], [9.973, 9.656, 18.781], [1.293, 5.994, 14.052], [8.29, 5.378, 15.792], [9.486, 4.494, 14.63], [3.034, 5.274, 16.165], [7.524, 3.822, 13.106], [2.76, 9.512, 14.931], [2.348, 9.461, 16.395], [3.633, 9.38, 17.311], [3.659, 4.724, 11.946], [6.059, 10.489, 14.613], [10.318, 6.019, 14.79], [1.843, 4.48, 16.672], [4.295, 4.376, 15.97], [8.744, 4.69, 13.248], [6.848, 3.559, 14.469], [1.741, 4.128, 20.048], [9.097, 6.666, 15.541], [5.895, 9.007, 15.286], [1.546, 0.193, 16.806], [8.228, 7.593, 14.631], [3.596, 10.114, 13.818], [9.498, 7.394, 16.774]]}, "structure_after_r2SCAN": {"cell_angstrom": [10.5, 10.5, 29.0], "elements": "O O O Si O Si O Si O O O Si Si O Si O Si O O Si O O O Si Si O O O Si Si O Si O Si O Si O Si O Si O O Si O Si O O O O Si O O O O O O O O O O Si O Si O Si O O O O O Si O Hf Hf O Hf O O O O O O Hf O Hf Hf O Hf O Hf O O O O O Hf Hf Hf O O Hf O Hf O O O O Hf Hf O O O Hf O O O Hf O O Hf O O O Hf O O O O O O Hf O Hf O O O Hf O O Hf O O Hf O Be O Be P P O P O O Be O O O O O O P O O O Be O", "tags": "1110100110100011111010010000001110010101011001001011010100111100100011102221121221221211112211121112121211212121221211222122212121112122121212211111111111111111111111", "positions_angstrom": [[2.415, 5.818, 9.984], [4.301, 2.103, 11.861], [4.575, 0.39, 9.989], [3.048, 6.274, 8.592], [5.849, 6.09, 10.126], [3.704, 4.766, 6.126], [3.866, 1.414, 7.637], [4.798, 0.541, 11.698], [0.789, 8.961, 12.12], [5.513, 8.206, 5.512], [6.481, 4.502, 12.097], [8.765, 9.824, 6.444], [5.03, 0.634, 8.454], [2.208, 0.648, 5.688], [2.316, 8.948, 11.485], [6.361, 10.395, 11.656], [5.669, 7.34, 9.128], [8.514, 8.668, 11.605], [8.516, 1.599, 9.976], [8.962, 6.721, 6.636], [5.944, 6.648, 15.122], [8.94, 5.704, 7.915], [10.147, 10.12, 5.6], [2.599, 5.957, 11.589], [7.987, 1.631, 8.431], [7.657, 6.452, 5.665], [0.04, 3.918, 9.072], [5.44, 9.821, 7.562], [5.764, 9.775, 5.955], [8.961, 4.293, 8.712], [3.359, 10.056, 12.142], [6.909, 8.888, 11.458], [0.954, 1.377, 9.277], [3.611, 1.467, 6.036], [2.461, 5.691, 5.523], [6.616, 7.831, 14.257], [8.666, 0.412, 7.634], [9.131, 1.829, 11.446], [1.766, 6.825, 7.77], [0.979, 10.264, 9.212], [6.324, 6.992, 7.709], [7.869, 4.384, 9.926], [3.852, 3.403, 11.028], [6.371, 1.542, 8.504], [6.106, 6.777, 6.104], [9.545, 0.451, 12.162], [8.414, 3.063, 7.782], [5.112, 5.533, 5.7], [2.175, 9.483, 9.976], [1.471, 6.856, 6.161], [6.404, 8.498, 9.966], [10.125, 9.7, 9.894], [4.819, 0.511, 5.36], [1.285, 5.788, 12.46], [8.879, 8.308, 7.04], [5.144, 3.646, 10.028], [3.632, 4.993, 7.747], [3.628, 3.132, 5.714], [3.065, 7.543, 11.741], [10.476, 2.721, 11.342], [9.878, 9.519, 11.479], [6.323, 7.944, 12.672], [1.202, 9.896, 6.106], [1.726, 8.403, 5.627], [6.354, 4.626, 10.453], [1.096, 9.805, 7.711], [4.09, 7.516, 8.79], [7.354, 10.024, 5.628], [7.97, 2.522, 12.383], [2.422, 3.174, 10.29], [0.879, 2.838, 9.984], [10.402, 6.494, 5.894], [4.38, 9.604, 22.918], [9.637, 9.599, 22.93], [5.527, 0.85, 23.352], [3.522, 9.746, 19.316], [7.192, 4.274, 19.748], [0.601, 2.598, 21.534], [2.718, 6.16, 14.623], [5.852, 6.102, 21.533], [5.523, 4.353, 23.347], [3.677, 6.466, 16.959], [4.376, 6.1, 22.918], [8.383, 2.599, 21.347], [8.253, 2.164, 15.713], [1.718, 0.85, 21.816], [7.417, 0.759, 14.748], [6.325, 4.846, 16.145], [1.973, 2.575, 17.817], [7.958, 6.076, 19.18], [0.604, 9.6, 21.535], [8.378, 6.102, 21.346], [4.485, 7.904, 18.928], [7.144, 3.241, 17.1], [4.278, 4.437, 18.86], [1.713, 7.849, 21.812], [8.238, 2.674, 18.998], [3.381, 2.688, 19.231], [7.036, 7.851, 19.816], [3.087, 0.855, 23.291], [0.464, 7.944, 18.199], [0.28, 7.845, 23.345], [3.281, 6.156, 19.118], [5.523, 7.851, 23.349], [9.102, 1.426, 17.331], [7.524, 0.866, 19.62], [8.341, 0.851, 23.309], [5.488, 8.01, 17.057], [4.378, 2.6, 22.92], [1.889, 0.652, 19.62], [3.126, 6.097, 21.329], [10.24, 2.66, 19.119], [1.714, 4.348, 21.813], [3.132, 9.611, 21.33], [1.388, 6.164, 18.336], [5.858, 9.603, 21.538], [0.746, 4.272, 18.09], [6.536, 6.239, 17.614], [3.083, 4.352, 23.286], [9.635, 2.596, 22.93], [0.598, 6.098, 21.53], [9.369, 7.554, 19.248], [8.338, 7.851, 23.303], [6.968, 4.351, 21.829], [0.28, 4.347, 23.348], [1.56, 8.356, 16.476], [3.13, 2.598, 21.329], [6.896, 9.171, 17.637], [3.084, 7.852, 23.281], [4.441, 0.975, 19.158], [8.167, 9.434, 19.161], [9.318, 4.877, 18.261], [9.632, 6.097, 22.929], [4.961, 0.447, 13.542], [8.337, 4.35, 23.303], [8.387, 9.608, 21.348], [0.535, 1.083, 18.096], [0.284, 0.848, 23.35], [1.974, 8.195, 19.593], [6.972, 0.852, 21.833], [9.733, 3.23, 15.029], [5.857, 2.601, 21.539], [6.968, 7.852, 21.83], [10.138, 9.817, 18.529], [1.325, 6.099, 13.922], [8.351, 5.487, 15.613], [9.52, 4.61, 14.472], [3.143, 5.43, 15.894], [7.561, 3.885, 13.004], [2.826, 9.545, 14.705], [2.424, 9.56, 16.164], [3.712, 9.494, 17.068], [3.682, 4.765, 11.924], [6.15, 10.555, 14.457], [10.368, 6.132, 14.628], [1.922, 4.668, 16.382], [4.362, 4.487, 15.704], [8.751, 4.794, 13.092], [6.919, 3.622, 14.381], [1.917, 4.284, 19.755], [9.152, 6.779, 15.37], [5.967, 9.072, 15.074], [1.646, 0.319, 16.526], [8.285, 7.693, 14.44], [3.683, 10.193, 13.68], [9.546, 7.526, 16.595]]}, "run_times": ["melt and quench of 2 cells with the learned potential PET-MAD, 64 runs (166 atoms): 2,256 to 5,092 s each on 4 vCPUs (AMD EPYC, Intel Xeon).", "r²SCAN relaxation, 126 runs (166 atoms): 120 to 810 s each on 16 vCPUs (AMD EPYC, Intel Xeon).", "HSE06 single point, 4 runs (166 atoms): 592 to 668 s each on 16 vCPUs (AMD EPYC, Intel Xeon)."]}